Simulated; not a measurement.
{"formula": "ScNiCuSi2", "space_group": "I-4m2", "property": "plasma frequency and Fermi velocity", "method": {"name": "r²SCAN", "program": "The DFT code and BoltzTraP2 26.3.1", "known_error": "In our tests on 28 metals, its plasma frequencies missed the measured ones by 13% in the median and were mostly too high, most of all in the magnets Fe and FeSn, at 1.7 and 2.6 times the measured."}, "notes": ["BoltzTraP2 interpolated the bands from 264 irreducible k-points. The sums over the Fermi surface are at 300 K, without spin–orbit coupling. The plasma frequency is Drude's, unscreened. All electrons are taken to have one mean free path λ, which isn't calculated. Correlations that make electrons heavier are left out."], "structure": {"cell": {"a": 3.789, "c": 9.799}, "sites": [["Sc", "2a", 0, 0, 0], ["Ni", "2c", 0, 0.5, 0.25], ["Cu", "2d", 0, 0.5, 0.75], ["Si", "4e", 0, 0, 0.3829]], "relaxed_in": "r²SCAN", "starting_structure": "a calculated one from the Alexandria database"}, "values": {"plasma_frequency_eV": 5.31, "rms_fermi_velocity_1e5_m_per_s": 6.52, "resistivity_times_mean_free_path_1e-16_ohm_m2": 11.7, "lowest_plasma_frequency_eV": 4.73, "highest_plasma_frequency_eV": 6.32, "resistivity_times_mean_free_path_along_best_axis_1e-16_ohm_m2": 8.38, "resistivity_times_mean_free_path_along_worst_axis_1e-16_ohm_m2": 14.5}, "ground_state": {"method": "r²SCAN", "program": "dft", "energy_above_hull_meV_per_atom": 3, "magnetic_order": "none"}, "notes_on_the_results": {"notes": ["The plasma frequency is 4.73 eV in the ab plane and 6.32 along c, with a root mean square of 5.31. On their own k-mesh, these sums have 0.36 states per eV and atom at the Fermi level.", "The resistivity times λ is 14.5 × 10⁻¹⁶ Ω m² in the ab plane and 8.38 along c, with a harmonic mean of 11.7."]}, "run_times": {"this_property": ["r²SCAN single point with band energies, 3 runs (5 atoms, 800 k-points): from 12 s (bands at 100 k-points) to 24 s (bands at 320 k-points) on 4 vCPUs (AMD EPYC), summing to 53 s.", "BoltzTraP2, band interpolation and Boltzmann transport, 2 runs (5 atoms, 3 bands): 7 s (100 irreducible k-points) and 9 s (264 irreducible k-points) on 4 vCPUs (AMD EPYC).", "Together these used 4.6 vCPU-minutes."]}}